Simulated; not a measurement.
{"formula": "K2PbO3", "space_group": "Cmc2_1", "property": "electric field gradients and quadrupole couplings", "method": {"name": "r²SCAN", "program": "dft", "known_error": "In our tests on 74 crystals, 83 quadrupole couplings of various elements lay typically 10% from the measured ones, and within 25% four times in five, though small ones can be far off."}, "notes": ["The gradients are for atoms at rest. Vzz is the tensor's principal value of largest size. A coupling is the size of eQVzz/h, for the isotope's tabulated quadrupole moment Q (Stone, IAEA, INDC(NDS)-0833, 2021). A site's number counts its element's sites in the structure's order.", "Spin–orbit coupling is left out, which can move the gradients at and beside Pb. In our tests it moved some heavy elements' by next to nothing, and Bi's in Bi₂Se₃ by over half.", "We haven't compared a gradient at Pb with measurement, so the known error doesn't cover it.", "The remaining notes are on the crystal's structure and ground state.", "A real form can lie above another if it is made at high pressure or temperature. DFT can also misrank two forms, as r²SCAN puts rutile above anatase, and hcp Co above bcc.", "The gap in r²SCAN is typically 20 to 30% too narrow, by our tests."], "caution": "Some of these results are doubtful; see the notes after them.", "structure": {"cell": {"a": 10.632, "b": 6.966, "c": 6.007}, "sites": [["K", "8b", 0.1627, 0.1381, 0], ["Pb", "4a", 0, 0.4007, 0.4679], ["O", "4a", 0, 0.1251, 0.3581], ["O", "8b", 0.1332, 0.4656, 0.733]], "relaxed_in": "r²SCAN", "starting_structure": "a calculated one from the Materials Project"}, "values": {"sites": {"K": {"Vzz_1e21_V_per_m2": -0.57, "asymmetry": 0.4, "Vzz_axis": "at 25° to its shortest bond (to O)", "isotope": "39K", "quadrupole_coupling_size_MHz": 0.836, "highest_NQR_line_MHz": 0.429}, "Pb": {"Vzz_1e21_V_per_m2": -20.6, "asymmetry": 0.29}, "O1": {"Vzz_1e21_V_per_m2": 14.5, "asymmetry": 0.07, "isotope": "17O", "quadrupole_coupling_size_MHz": 8.95, "highest_NQR_line_MHz": 2.68}, "O2": {"Vzz_1e21_V_per_m2": -8.04, "asymmetry": 0.83, "isotope": "17O", "quadrupole_coupling_size_MHz": 4.97, "highest_NQR_line_MHz": 1.35}}}, "ground_state": {"method": "r²SCAN", "program": "dft", "energy_above_hull_meV_per_atom": 29, "magnetic_order": "none"}, "notes_on_the_results": {"notes": ["Where the asymmetry is near 1, Vzz's sign and axis say little.", "The remaining notes are on the crystal's structure and ground state.", "The crystal lies 29 meV per atom above another structure of this formula, a measured one (COD 1527292) in space group P6_3/mcm."]}, "run_times": {"this_property": ["r²SCAN single point with electric field gradients (12 atoms, 180 k-points): 24 s on 4 vCPUs (AMD EPYC)."]}}